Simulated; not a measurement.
{"series": "Permittivity and gap: anatase TiO₂ with n times 1 Ga for Ti and 1 P for Ti, in the lowest arrangement found, stress-free", "what_changes": "the share", "about": "These values are gathered from the members' own records, and the series may have further members that aren't given here. A pair of members is compared in the methods that have both. The methods disagree on it if two put it in opposite orders, each by more than any stated margin, and it's otherwise too close to tell if one is within that margin. Signs are counted likewise. A percentage is null where the mean size is within the margin. Agreement between methods doesn't show that they're right.", "quantities": [{"quantity": "1000 over the mean static permittivity", "methods_and_checks": [{"for": ["n = 0"], "about": "DFT in VASP at 0 K, in small ordered cells, from structures that the learned potential PET-MAD proposed. Each functional has its own relaxations. A ferroelectric cell's permittivity is that of one frozen domain. So a dopant or strain that makes it more polar can lower it here, and yet raise it at room temperature, by bringing the Curie point nearer. No such permittivity has a check against measurements. Of the checks against measurements that bear on such cells, r²SCAN+rVV10 passed 1 and missed 2, as the members' records say."}, {"for": ["n = 1 in 16 formula units, Ti₁₄GaPO₃₂", "n = 1 in 8 formula units, Ti₆GaPO₁₆"], "about": "DFT in VASP at 0 K, in small ordered cells, from structures that the learned potential PET-MAD proposed. Each functional has its own relaxations. A ferroelectric cell's permittivity is that of one frozen domain. So a dopant or strain that makes it more polar can lower it here, and yet raise it at room temperature, by bringing the Curie point nearer. No such permittivity has a check against measurements. Of the checks against measurements that bear on such cells, r²SCAN+rVV10 passed 1 and missed 3, as the members' records say. It missed the check of changes with doping and alloying. A doped cell is one arrangement in one shape of cell, either of which can decide the sign of a change."}], "members": [{"member": "n = 0", "r²SCAN+rVV10": 21.0, "PBEsol": 19.3, "LDA": 22.4}, {"member": "n = 1 in 16 formula units, Ti₁₄GaPO₃₂", "note": "As the cell repeats, its added Ga and P atoms form endless rows of sites under 4 Å apart. By formal charges, its ions' shifts give a polarisation in µC/cm² of 10.1 in r²SCAN+rVV10, 9.9 in PBEsol and 10 in the LDA. Its own record lists a doubt.", "r²SCAN+rVV10": 25.6, "PBEsol": 24.0, "LDA": 27.2}, {"member": "n = 1 in 8 formula units, Ti₆GaPO₁₆", "note": "As the cell repeats, its added Ga and P atoms form endless sheets of sites under 4 Å apart. By formal charges, its ions' shifts give a polarisation in µC/cm² of 12.9 in r²SCAN+rVV10, 12.9 in PBEsol and 13.3 in the LDA. Its own record lists a doubt.", "r²SCAN+rVV10": 34.1, "PBEsol": 33.2, "LDA": 34.7}], "agreement": {"margin": 0.5, "all methods": {"on_each_member's_sign": {"agree": 3, "disagree": 0}, "on_each_pair's_order": {"agree": 3, "disagree": 0}}, "PBEsol against r²SCAN+rVV10": {"on_each_member's_sign": {"agree": 3, "disagree": 0}, "on_each_pair's_order": {"agree": 3, "disagree": 0}, "mean_difference": -1.4, "mean_absolute_difference_as_percent_of_the_mean_size": 5.2, "mean_absolute_difference_in_changes_between_members_as_percent_of_their_mean_size": 6.1}, "LDA against r²SCAN+rVV10": {"on_each_member's_sign": {"agree": 3, "disagree": 0}, "on_each_pair's_order": {"agree": 3, "disagree": 0}, "mean_difference": 1.2, "mean_absolute_difference_as_percent_of_the_mean_size": 4.5, "mean_absolute_difference_in_changes_between_members_as_percent_of_their_mean_size": 7.6}}}, {"quantity": "the permittivity between fields of ±1 MV/cm along the most polarisable axis", "methods_and_checks": [{"for": ["n = 0"], "about": "DFT in VASP at 0 K, in small ordered cells, from structures that the learned potential PET-MAD proposed. Each functional has its own relaxations. Of the checks against measurements that bear on such cells, r²SCAN+rVV10 passed none and missed 1, as the members' records say."}, {"for": ["n = 1 in 16 formula units, Ti₁₄GaPO₃₂", "n = 1 in 8 formula units, Ti₆GaPO₁₆"], "about": "DFT in VASP at 0 K, in small ordered cells, from structures that the learned potential PET-MAD proposed. Each functional has its own relaxations. Of the checks against measurements that bear on such cells, r²SCAN+rVV10 passed none and missed 1, as the members' records say. A doped cell is one arrangement in one shape of cell, either of which can decide the sign of a change."}], "members": [{"member": "n = 0", "r²SCAN+rVV10": 57.3, "PBEsol": 62.6, "LDA": 53.1}, {"member": "n = 1 in 16 formula units, Ti₁₄GaPO₃₂", "note": "As the cell repeats, its added Ga and P atoms form endless rows of sites under 4 Å apart. Its own record lists a doubt.", "r²SCAN+rVV10": 47.7, "PBEsol": 52.0, "LDA": 42.3}, {"member": "n = 1 in 8 formula units, Ti₆GaPO₁₆", "note": "As the cell repeats, its added Ga and P atoms form endless sheets of sites under 4 Å apart. Its own record lists a doubt.", "r²SCAN+rVV10": 34.8, "PBEsol": 37.8, "LDA": 31.4}], "agreement": {"margin": 1.6, "all methods": {"on_each_member's_sign": {"agree": 3, "disagree": 0}, "on_each_pair's_order": {"agree": 3, "disagree": 0}}, "PBEsol against r²SCAN+rVV10": {"on_each_member's_sign": {"agree": 3, "disagree": 0}, "on_each_pair's_order": {"agree": 3, "disagree": 0}, "mean_difference": 4.2, "mean_absolute_difference_as_percent_of_the_mean_size": 9.0, "mean_absolute_difference_in_changes_between_members_as_percent_of_their_mean_size": 10.2}, "LDA against r²SCAN+rVV10": {"on_each_member's_sign": {"agree": 3, "disagree": 0}, "on_each_pair's_order": {"agree": 3, "disagree": 0}, "mean_difference": -4.33, "mean_absolute_difference_as_percent_of_the_mean_size": 9.3, "mean_absolute_difference_in_changes_between_members_as_percent_of_their_mean_size": 8.9}}}, {"quantity": "the gap, in eV", "methods_and_checks": [{"for": ["n = 0"], "about": "DFT in VASP at 0 K, in small ordered cells, from structures that the learned potential PET-MAD proposed. Each functional has its own relaxations, but for the hybrids and any G₀W₀, which are on the r²SCAN+rVV10 structures. Of the checks against measurements that bear on such cells, HSE06 passed 1 and missed none, as the members' records say."}, {"for": ["n = 1 in 16 formula units, Ti₁₄GaPO₃₂", "n = 1 in 8 formula units, Ti₆GaPO₁₆"], "about": "DFT in VASP at 0 K, in small ordered cells, from structures that the learned potential PET-MAD proposed. Each functional has its own relaxations, but for the hybrids and any G₀W₀, which are on the r²SCAN+rVV10 structures. Of the checks against measurements that bear on such cells, HSE06 passed 1 and missed none, as the members' records say. A doped cell is one arrangement in one shape of cell, either of which can decide the sign of a change."}], "members": [{"member": "n = 0", "r²SCAN+rVV10": 2.55, "PBEsol": 2.14, "LDA": 2.11, "HSE06": 3.69, "dielectric-dependent hybrid": 3.5, "G₀W₀": 3.91}, {"member": "n = 1 in 16 formula units, Ti₁₄GaPO₃₂", "note": "As the cell repeats, its added Ga and P atoms form endless rows of sites under 4 Å apart. Its own record lists a doubt.", "r²SCAN+rVV10": 2.51, "PBEsol": 2.12, "LDA": 2.09, "HSE06": 3.66, "dielectric-dependent hybrid": 3.6}, {"member": "n = 1 in 8 formula units, Ti₆GaPO₁₆", "note": "As the cell repeats, its added Ga and P atoms form endless sheets of sites under 4 Å apart. Its own record lists a doubt.", "r²SCAN+rVV10": 2.47, "PBEsol": 2.04, "LDA": 2.14, "HSE06": 3.61, "dielectric-dependent hybrid": 3.75}], "agreement": {"margin": 0.02, "all methods": {"on_each_member's_sign": {"agree": 3, "disagree": 0}, "on_each_pair's_order": {"agree": 0, "disagree": 3}}, "PBEsol against r²SCAN+rVV10": {"on_each_member's_sign": {"agree": 3, "disagree": 0}, "on_each_pair's_order": {"agree": 2, "disagree": 0, "too_close_to_tell": 1}, "mean_difference": -0.41, "mean_absolute_difference_as_percent_of_the_mean_size": 16.3, "mean_absolute_difference_in_changes_between_members_as_percent_of_their_mean_size": 50.0}, "LDA against r²SCAN+rVV10": {"on_each_member's_sign": {"agree": 3, "disagree": 0}, "on_each_pair's_order": {"agree": 0, "disagree": 2, "too_close_to_tell": 1}, "mean_difference": -0.397, "mean_absolute_difference_as_percent_of_the_mean_size": 15.8, "mean_absolute_difference_in_changes_between_members_as_percent_of_their_mean_size": 137.5}, "HSE06 against r²SCAN+rVV10": {"on_each_member's_sign": {"agree": 3, "disagree": 0}, "on_each_pair's_order": {"agree": 3, "disagree": 0}, "mean_difference": 1.14, "mean_absolute_difference_as_percent_of_the_mean_size": 45.6, "mean_absolute_difference_in_changes_between_members_as_percent_of_their_mean_size": 12.5}, "dielectric-dependent hybrid against r²SCAN+rVV10": {"on_each_member's_sign": {"agree": 3, "disagree": 0}, "on_each_pair's_order": {"agree": 0, "disagree": 3}, "mean_difference": 1.11, "mean_absolute_difference_as_percent_of_the_mean_size": 44.1, "mean_absolute_difference_in_changes_between_members_as_percent_of_their_mean_size": 412.5}}}]}